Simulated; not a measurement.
{"material": "amorphous Al₀.₈Zn₀.₂O₁.₄ on monolayer WS₂", "family": "amorphous insulators on monolayer channels", "design": {"channel": "WS2", "host": "Al", "guest": "Zn", "share": 0.2, "nitrogen": 0}, "what": "band alignment of amorphous Al₀.₈Zn₀.₂O₁.₄ and monolayer WS₂, as the mean of 13 stacks", "method": "A stack is periodic, with one perfect trigonal prismatic sheet of 12 formula units between the two faces of a film of the insulator. The film was melted and quenched alone by the learned potential PET-MAD, with every mass set to 25 u, and four hydrogens on each face, which extra anions balance (two H₂O in an oxide). Restraints kept it within 21 Å, the anions apart, and each hydrogen on an anion near its face. That potential, with D3's dispersion, laid the sheet on the film and set the stack's height. Then r²SCAN+rVV10 relaxed its atoms for up to about eight steps at Γ, and r²SCAN at one other k-point lined up the sheet and the film's middle by the potentials at their atoms. The insulator's edges are medians over 6 cells of the glass alone, which PET-MAD quenched and r²SCAN relaxed. They are from PBE0 with 1/ε∞ of exact exchange, in one snapshot of PET-MAD's zero-point and 300 K vibrations. The sheet is cut from the 2H crystal, as r²SCAN+rVV10 relaxes that. Its edges are the free sheet's in HSE06, each moved as spin–orbit coupling moves r²SCAN's. The code is our DFT code, but for the crystal, the spin–orbit shifts and the glass's ε∞, which are VASP's. VASP is version 6.6.1, in our patched build r9 for the channel, and our patched build r10 for the permittivity. Stacks and cells of the glass are tested by their structures, with limits of our own, and those that fail are left out of the means. A stack fails if its film flew apart in the melt, if its film is polarised, if it holds a molecule of N₂, or if it partly crystallised. A cell of the glass fails for either of the last two reasons, and also counts as partly crystallised if neighbouring cations' bond-order vectors q₆ overlap by over 0.5 on average. One with a bond between two anions is also run in r²SCAN on 2×2×2 k-points, and fails unless it has a gap of at least 0.5 eV there. Any that fail several tests are counted under only one. The method's own check against measurements was made without these tests. A film counts as polarised if its ions' formal charges, such as −2 for O, add up to a dipole of over 15 e Å, or if its potential varies by over 1 eV with depth. That potential is r²SCAN's at the atoms, less the bulk glass's, averaged over each of six layers 3 Å deep, and without the part that the two surfaces share in the median of this design's films. PET-MAD gives forces in two ways, as the gradient of its energy and by a quicker direct prediction, which needn't agree with it. The glass alone was quenched with the gradient. The stacks, and the glasses in the method's own check against measurements, were quenched with the direct forces. The optical permittivity is from r²SCAN in VASP.", "check_against_measurements": {"summary": "This method failed its check, against 20 barriers for holes by photoemission on MoS₂ and WS₂ of one or more layers. A change of insulator was 1.31 eV off (root mean square), where 0.5 was allowed and predicting no change gives 1.28. The values were 1.0 eV off, and the worst, one each of TiO₂ and ZnO, 2.5 eV. Three changes of channel on silica were 0.95 eV off, against 0.57. Six conduction edges by internal photoemission were from 0.4 eV too low to 1.4 eV too high. These figures are from before hydrogen was tethered to the anions in the melt. The channel's gap, which the barrier for electrons subtracts, is unchecked, as are the density, the permittivity and the bonds.", "properties": {}}, "caveats": ["A stack has a gap if r²SCAN gives it over 0.3 eV at its one k-point. The others are averaged in, and the mean is unsound if they are the majority.", "By our own rule, a cell is partly crystallised if its cations' strongest Bragg peak is over half a perfect crystal's. Glassy ones have 0.15 to 0.4 of it, and some lie between.", "The hybrid's gaps of these glasses can miss those of real films by about 2 eV either way. Silica's is 9.9 eV against a measured 8.9 (Afanas'ev and Stesmans, 2000).", "The quick quench leaves defects in some films, such as molecules of water, or silicon with under four anions."], "caution": "Some of these results are doubtful; see the notes after them.", "against_photoemission": "This very pair wasn't compared. In the check's Al₂O₃ on monolayer WS₂, the barrier for holes is 0.32 eV above one group's measured value. This design may miss by another amount.", "percent_of_stacks_with_a_gap": 100.0, "channel_gap_ev": 2.09, "values": {"electron_barrier_ev": 1.216, "hole_barrier_ev": 3.088, "insulator_gap_ev": 6.394, "density_g_cm3": 3.286, "optical_permittivity": 2.785}, "standard_errors_of_sampling": {"electron_barrier_ev": 0.099, "hole_barrier_ev": 0.102, "insulator_gap_ev": 0.034, "density_g_cm3": 0.033, "optical_permittivity": 0.015}, "standard_deviation_between_stacks_ev": 0.349, "with_the_glass_edges_from": {"r2scan": {"electron_barrier_ev": 0.335, "hole_barrier_ev": 1.208}, "hse06": {"electron_barrier_ev": 0.636, "hole_barrier_ev": 2.07}, "dielectric_dependent_pbe0_at_rest": {"electron_barrier_ev": 1.329, "hole_barrier_ev": 3.217}}, "tests_of_the_structures": {"stacks": {"calculated": 16, "passed": 13, "polarised": 3}, "cells_of_the_glass": {"calculated": 6, "passed": 6}}, "estimate_for_four_sheets": {"how": "No such stack was calculated. Four free sheets' edges are placed by the potentials at their outermost sheet's atoms, in the monolayer's line-up. They are from a 6×6 k-mesh, which can widen the gap by about 0.1 eV.", "electron_barrier_ev": 1.251, "hole_barrier_ev": 3.469, "channel_gap_ev": 1.674}, "definitions": "The barrier for holes is the channel's valence edge less the insulator's, and that for electrons is the insulator's conduction edge less the channel's. By our own rule, the glass's valence edge passes over one filled level for every 20 anions, which in oxides usually puts it 0.2 to 0.7 eV under the highest, and with nitrogen can put it further. Its conduction edge passes over up to as many empty levels that are spread over fewer than ten atoms.", "notes_on_the_results": {"caveats": ["The barriers rest on the dipoles of the film's faces, which the potential and the assumed amount of hydrogen set, and the standard errors leave that out. The potential feels no long-range field, and nothing keeps a film unpolarised. So a stack's barriers are for the film's middle, between faces whose own can differ by up to 1 eV in the stacks that count. An insulator that is grown on a sheet may meet it quite differently, and its screening of the sheet's gap isn't included."]}, "run_times": ["r²SCAN and HSE06 on the channel in our DFT code, 2 runs (3 to 12 atoms): 22 to 28 s each on 16 vCPUs (AMD EPYC, Intel Xeon).", "melt and quench of the film with PET-MAD, 16 runs (156 atoms): 2,107 to 2,993 s each on 4 vCPUs (AMD EPYC).", "relaxation of the sheet on the film with PET-MAD and D3, 16 runs (192 atoms): 374 to 849 s each on 4 vCPUs (AMD EPYC).", "r²SCAN+rVV10 relaxation of the stack in our DFT code, 16 runs (192 atoms): 47 to 209 s each on 16 vCPUs (AMD EPYC, Intel Xeon).", "melt, quench and vibrations of the glass with PET-MAD, on its energy's gradient, 6 runs (132 atoms): 2,473 to 5,121 s each on 4 vCPUs (AMD EPYC, Intel Xeon).", "r²SCAN relaxation of the glass in our DFT code, 6 runs (132 atoms): 145 to 935 s each on 16 vCPUs (AMD EPYC, Intel Xeon).", "levels of the glass in our DFT code, once with HSE06 and twice with dielectric-dependent PBE0, 6 runs (132 atoms): 199 to 347 s each on 16 vCPUs (AMD EPYC, Intel Xeon)."]}